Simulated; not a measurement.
{"formula": "MoSeS", "space_group": "R3m", "property": "band gap's change with temperature", "method": {"name": "the non-adiabatic theory of Allen, Heine and Cardona, with r²SCAN's electrons and harmonic phonons from displaced atoms in a supercell", "program": "VASP 6.6.1, with our DFT code for the Born charges, the electronic permittivity and the expansion's effect on the gap; UPET 0.3.1 for the learned potentials; phonopy 4.13.0 to test the phonons; and our own scripts for the force constants, the longest polar waves, Fröhlich's estimate and the expansion", "known_error": "In our tests on tetrahedral group IV, III–V and II–VI semiconductors, 12 slopes near 300 K were typically 12% off measurement, mostly too gentle, and 15 zero-point shifts 40% off (most against the values in Miglio et al., arXiv:2011.12765), mostly too large in size, but other crystals may err far more: in LiH the method missed nearly all of the gap's measured fall from 0 to 300 K."}, "notes": ["Each shift, and each change of the cell, is from the static crystal, whose atoms are at rest. A band edge's shift is positive upward in energy. The edges' wave vectors are the ground state's, and a real or warm crystal may order its valleys otherwise. Excitons, spin–orbit coupling and the phonons' anharmonicity are left out.", "The thermal expansion is by the quasi-harmonic approximation to first order, in the learned potential PET-OMAD, on a structure that the potential relaxed and DFT didn't. Its strains are put on the cell that is given, and DFT gives their effect on the gap.", "That expansion may be far off, as the learned potential that gives it has no dispersion, which layers, chains and molecules need.", "The phonons were calculated in one supercell, of 81 atoms and with one wave vector for its electrons, and interpolated to a mesh of 32×32×32, with a correction for longer polar waves.", "The vibrations are calculated without rVV10, in the cell that was relaxed with it.", "In our tests on layered HfS₂ and MoSe₂, the gap's fall from 0 to 300 K at a fixed lattice was a fifth and a half of the measured one (PMC9502516 and PMC8978178), and the expansion made both misses larger.", "Fröhlich's binding, αħω, is what the field of the polar phonons alone would give a carrier at its band edge, and is only for comparison. Its mass is the square of the mean of √m over directions and over the edge's bands, a polar phonon's energy from the edge.", "A band edge's k is in the reciprocal vectors of the cell that is given."], "caution": "Some of these results are doubtful; see the notes after them.", "structure": {"cell": {"a": 3.241, "c": 19.07}, "sites": [["Mo", "3a", 0, 0, 0], ["Se", "3a", 0, 0, 0.2447], ["S", "3a", 0, 0, 0.4131]], "relaxed_in": "r²SCAN+rVV10", "starting_structure": "a calculated one from the Open Quantum Materials Database"}, "values": {"slope_at_300_K_meV_per_K": null, "zero_point_shift_meV": null, "shift_at_300_K_meV": null, "change_from_0_to_300_K_meV": null, "band_gap_at_300_K_in_r²SCAN+rVV10_eV": null, "by_vibrations_at_a_fixed_lattice": {"slope_at_300_K_meV_per_K": -0.18, "zero_point_shift_meV": -36, "shift_at_300_K_meV": -70}, "valence_edge_at_a_fixed_lattice": {"at": "the zone-boundary point k = (0, 0, 1.5)", "slope_at_300_K_meV_per_K": 0.0, "zero_point_shift_meV": 3, "shift_at_300_K_meV": 3}, "conduction_edge_at_a_fixed_lattice": {"at": "a point near k = (0.18, 0.18, 0)", "slope_at_300_K_meV_per_K": -0.19, "zero_point_shift_meV": -32, "shift_at_300_K_meV": -68}, "frohlich_coupling": {"hole": 0.027, "electron": 0.024}, "frohlich_binding_meV": {"hole": 1, "electron": 1}, "frohlich_mass_m_e": {"hole": 0.82, "electron": 0.65}, "mean_electronic_permittivity": 12.6, "mean_static_permittivity": 12.8, "mean_polar_phonon_meV": 34, "mean_phonon_meV": 31, "rms_displacement_along_one_axis_pm": {"S": {"0 K": 4.5, "300 K": 7.7}, "Se": {"0 K": 3.7, "300 K": 7.5}, "Mo": {"0 K": 3.2, "300 K": 6.7}}}, "ground_state": {"method": "r²SCAN+rVV10", "program": "our DFT code", "energy_above_hull_meV_per_atom": 7, "band_gap_eV": 0.94, "magnetic_order": "none"}, "notes_on_the_results": {"notes": ["The expansion changes the volume by +0.35% at 0 K and +0.89% at 300 K, by which temperature it has changed a by +0.24% and c by +0.40%.", "That would move the gap by +3 meV at 0 K and +15 meV at 300 K, with a slope of +0.047 meV/K.", "With that expansion the gap's shifts at 0 and 300 K would be −33 and −55 meV, with a slope of −0.138 meV/K. Those totals are too unsure to be among the values, and the shifts at a fixed lattice aren't those of a real crystal.", "Halving that mesh moves the shifts at 0 and 300 K by 0 and 0 meV, and the slope by 0.00 meV/K.", "In VASP's runs for the vibrations, the gap between the wave vectors of the ground state's edges is 0.97 eV before any shift.", "The modes that slide and bend the layers are therefore rough, and so is the slope, which they feed.", "The remaining notes are on the crystal's structure and ground state.", "At its size, the gap in r²SCAN+rVV10 is typically 20 to 40% too narrow, by our tests, and can be under half the real one."]}, "run_times": {"this_property": ["Our DFT code, r²SCAN single point (3 atoms, 338 k-points): 3 s on 4 vCPUs (AMD EPYC).", "Our DFT code, r²SCAN DFPT permittivity and Born charges with their ground state (3 atoms, 338 k-points, further k-points of its own for the field's response): 16 s on 4 vCPUs (AMD EPYC).", "The learned potential PET-OMAD, relaxation, and quasi-harmonic phonons in supercells (3-atom unit cell): 31 s on 4 vCPUs (AMD EPYC).", "Our DFT code, r²SCAN+rVV10 single point, 4 runs (3 atoms, 722 k-points): 6 to 8 s each on 4 vCPUs (AMD EPYC), summing to 28 s.", "Our DFT code, r²SCAN+rVV10 single point with band energies, 8 runs (3 atoms, 196 k-points): from 4 s to 7 s (both of those: bands at 11 k-points) on 4 vCPUs (AMD EPYC), summing to 49 s."]}}